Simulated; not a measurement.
{"formula": "Rb2KAlF6", "space_group": "Fm-3m", "property": "effective masses", "method": {"name": "r²SCAN without spin–orbit coupling or phonons, as the bare bands' conductivity masses, averaged over each edge's carriers at 300 K", "program": "The DFT code and BoltzTraP2 26.3.1", "known_error": "We have no test on bands as narrow as its holes', whose masses depend strongly on the functional, and whose real carriers often hop as small polarons, while in our tests the electrons' masses of 12 semiconductors were 8% off HSE06's."}, "notes": ["The distance to the next band is the least at one k-point, among the states within 0.1 eV of the edge.", "The remaining notes are on the crystal's structure and ground state.", "The gap of a halide in r²SCAN is typically 25 to 35% too narrow, by our tests."], "structure": {"cell": {"a": 8.654}, "sites": [["Rb", "8c", 0.25, 0.25, 0.25], ["K", "4a", 0, 0, 0], ["Al", "4b", 0.5, 0.5, 0.5], ["F", "24e", 0.2902, 0, 0]], "relaxed_in": "r²SCAN", "starting_structure": "a calculated one from the Materials Project"}, "values": {"electron_mass_mₑ": 0.51, "electron_density_of_states_mass_mₑ": 0.5, "effective_density_of_conduction_states_at_300_K_per_cm3": 9e+18, "conduction_bottom_at": "Γ", "distance_to_the_next_conduction_band_eV": 2.14, "hole_mass_mₑ": 11, "hole_density_of_states_mass_mₑ": 27, "effective_density_of_valence_states_at_300_K_per_cm3": 3.6e+21, "valence_top_at": "Γ", "distance_to_the_next_valence_band_eV": 0.0}, "ground_state": {"method": "r²SCAN", "program": "dft", "energy_above_hull_meV_per_atom": 0, "magnetic_order": "none"}, "notes_on_the_results": {"notes": ["Three bands meet at the valence top, to within 5 meV."]}, "run_times": {"this_property": ["r²SCAN single point with band energies, 3 runs (10 atoms, 4×4×4 k-mesh): from 4 s (bands at 50 k-points) to 12 s (bands at 20 k-points) on 4 vCPUs (AMD EPYC), summing to 23 s.", "r²SCAN single point with band energies, 2 runs (10 atoms, 4×4×4 k-mesh, bands at 320 k-points): 8 s each on 16 vCPUs (Intel Xeon).", "BoltzTraP2, band interpolation and Boltzmann transport (10 atoms, 7 bands, 142 irreducible k-points): 6 s on 4 vCPUs (AMD EPYC).", "Together these used 6.2 vCPU-minutes."]}}